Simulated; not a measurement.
{"formula": "NiPt3Zn4", "space_group": "I4/mmm", "property": "Bader charges", "method": {"name": "r²SCAN, with Bader's analysis of the density", "program": "our DFT code", "known_error": "In our tests on over 100 crystals, our DFT code's and VASP's mean charges of an element differed by 0.01 e in the median, and by about 0.3 e at most, in perchlorates, where our DFT code's match a calculation with all the electrons."}, "notes": ["Sites are numbered by element in the order of the structure's list, and are given only where an element's atoms differ by 0.05 e or more.", "A Bader charge is not an oxidation state: in a salt it's usually smaller, and in an alloy it also counts how the atoms share the space.", "Our own script averages the atoms' charges, and gives any maximum of the density on a bond between two like atoms of a non-metal or metalloid to those atoms.", "Electrons between the atoms, as in an electride, count as an atom's unless the density has a maximum there.", "The values leave out spin–orbit coupling."], "values": {"mean_charges_e": {"Ni": -0.02, "Pt": -0.76, "Zn": 0.57}, "charges_of_unlike_sites_e": {"Pt1": -0.96, "Pt2": -0.66}, "mean_basin_volumes_Å3": {"Ni": 12.2, "Pt": 18.3, "Zn": 10.4}}, "structure": {"cell": {"a": 3.978, "c": 13.739}, "sites": [["Ni", "2a", 0, 0, 0], ["Pt", "2b", 0, 0, 0.5], ["Pt", "4e", 0, 0, 0.2483], ["Zn", "8g", 0, 0.5, 0.1214]], "relaxed_in": "r²SCAN", "starting_structure": "a calculated one from the Alexandria database"}, "ground_state": {"method": "r²SCAN", "program": "our DFT code", "energy_above_hull_meV_per_atom": 10, "magnetic_order": "none"}, "run_times": {"this_property": ["Our DFT code, r²SCAN single point with Bader charges (8 atoms, 800 k-points): 23 s on 4 vCPUs (AMD EPYC)."]}}